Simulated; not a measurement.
{"formula": "RbTl2IF2", "space_group": "P2_1/m", "property": "refractive index and optical absorption", "method": {"name": "r²SCAN with spin–orbit coupling, by independent particles, with the shift that would give HSE06's gap without the coupling, and without excitons, local fields or phonons", "program": "dft", "known_error": "In our tests it missed 15 measured gaps of compounds of Tl, Pb or Bi by 0.4 eV on average, mostly too low, and eight refractive indices were 4% too high."}, "notes": ["Each transition is smeared by 0.1 eV, which limits how well an onset is placed.", "In our tests on five halides of Tl or Pb, HSE06's gap with the coupling was 0.4 to 1.0 eV narrower than the measured one.", "The remaining notes are on the crystal's structure and ground state.", "Without spin–orbit coupling, the gap in r²SCAN+rVV10 of a halide of Tl or Pb is typically about 10% too narrow.", "With spin–orbit coupling a gap in r²SCAN+rVV10 is usually too narrow, so it needn't be nearer the real one than the gap without."], "values": {"refractive_index_at_long_wavelengths": 2.06, "electronic_permittivity": 4.25, "refractive_index_at_589_nm": 2.18, "refractive_index_at_589_nm_by_polarisation": {"along b": 2.11, "at 33° from a": 2.14, "at 46° from c": 2.29}, "birefringence_at_long_wavelengths": 0.137, "birefringence_at_589_nm": 0.189, "abbe_number": 11, "onset_of_direct_absorption_at_1_per_μm_eV": 3.42, "onset_above_band_gap_eV": 0.11, "onset_of_direct_absorption_at_10_per_μm_eV": 3.63, "direct_absorption_at_589_nm_per_μm": 0, "efficiency_of_an_ideal_solar_cell_0.5_μm_thick_by_direct_absorption_percent": 1.5}, "structure": {"cell": {"a": 7.343, "b": 6.405, "c": 7.427, "beta": 103.61}, "sites": [["Rb", "2e", 0.1499, 0.25, 0.4571], ["Tl", "2e", 0.0925, 0.25, 0.9623], ["Tl", "2e", 0.5972, 0.25, 0.1791], ["I", "2e", 0.6574, 0.25, 0.7011], ["F", "4f", 0.1437, 0.5099, 0.7453]], "relaxed_in": "r²SCAN+rVV10", "starting_structure": "a calculated one from the Alexandria database"}, "ground_state": {"method": "r²SCAN+rVV10", "program": "dft", "energy_above_hull_meV_per_atom": 4, "magnetic_order": "none"}, "notes_on_the_results": {"notes": ["Every transition is moved up by 0.39 eV, which without the coupling would make the least direct gap 3.77 eV, as in HSE06. The coupling narrows r²SCAN's least direct gap by 0.36 eV, to 3.02 eV, which the shift makes 3.41 eV. It narrows r²SCAN's band gap by 0.28 eV, and the same change turns the 3.58 eV in HSE06 into 3.31 eV.", "Some polarisation reaches 1 per μm at 3.41 eV, and at 3.50 eV all of them do, a spread of 0.09 eV. The first polarisation lies nearly perpendicular to the ab plane and the last along b, 90° apart.", "Up to 10 eV, the mean ε₂, smoothed by 0.1 eV, has a peak of 5.8 at 4.8 eV.", "Without the coupling, by the same functional and shift, absorption would reach 1 per μm at 3.81 eV, which is 0.23 eV above its band gap of 3.58 eV; the spread between polarisations would be 0.14 eV; the index at 589 nm would be 2.13; the Abbe number would be 13.9; a film's efficiency would be 0.2%."]}, "run_times": {"this_property": ["r²SCAN single point, 2 runs (12 atoms): 10 s (24 k-points) and 21 s (120 k-points) on 4 vCPUs (Intel Xeon).", "r²SCAN single point with band energies (12 atoms, 24 k-points, bands at 95 k-points): 15 s on 16 vCPUs (Intel Xeon).", "r²SCAN single point with band energies, 2 runs (12 atoms, 24 k-points): 12 s (bands at 12 k-points) and 24 s (bands at 37 k-points) on 4 vCPUs (Intel Xeon).", "HSE06 single point with band energies (12 atoms, 18 k-points, bands at 6 k-points): 14 s on 16 vCPUs (Intel Xeon).", "r²SCAN+SOC single point with band energies (12 atoms, 24 k-points, with a search for the band edges over many further k-points): 28 s on 16 vCPUs (Intel Xeon).", "r²SCAN+SOC single point with independent-particle optics (12 atoms, 36 k-points, 972-point k-mesh for the optics, 254 bands): 13 min on 16 vCPUs (Intel Xeon).", "r²SCAN single point with independent-particle optics (12 atoms, 36 k-points, 972-point k-mesh for the optics, 127 bands): 92 s on 16 vCPUs (Intel Xeon).", "r²SCAN single point with independent-particle optics (12 atoms, 54 k-points, 127 bands, k·p interpolation between the k-points): 91 s on 4 vCPUs (Intel Xeon).", "Together these used 4.3 vCPU-hours."]}}